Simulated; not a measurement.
{"formula": "HgCdS2", "space_group": "R3m", "property": "piezoelectric response", "method": {"name": "r²SCAN+rVV10, from the Berry phases and stresses of strained cells, the Born charges and the vibrations at Γ, at 0 K, with the response to a field in r²SCAN", "program": "dft", "known_error": "In our tests of r²SCAN on three crystals like wurtzite, d₃₃ was 2 to 20% from the measured one, and a soft crystal's coefficients, or those whose electrons' and atoms' parts largely cancel, can be much further off."}, "notes": ["The coefficients are the independent ones of one domain, in Voigt's notation, with x along a and y in the plane of a and b. e is for a held strain, and d for a free crystal. Both change sign in the inverted crystal.", "The values leave out spin–orbit coupling."], "caution": "The crystal's structure or ground state is in some doubt; see the notes after the results.", "structure": {"cell": {"a": 4.156, "c": 20.303}, "sites": [["Hg", "3a", 0, 0, 0], ["Cd", "3a", 0, 0, 0.4991], ["S", "3a", 0, 0, 0.1258], ["S", "3a", 0, 0, 0.624]], "relaxed_in": "r²SCAN+rVV10", "starting_structure": "a calculated one from the Alexandria database"}, "values": {"largest_longitudinal_e_C_per_m2": 0.63, "largest_longitudinal_d_pC_per_N": 14.2, "largest_shear_d_pC_per_N": 25.2, "size_of_hydrostatic_d_pC_per_N": 0.2, "largest_longitudinal_g_mV_m_per_N": 96.9, "largest_thickness_coupling_k2_percent": 3.1, "largest_shear_thickness_coupling_k2_percent": 9.2, "largest_clamped_film_e31f_C_per_m2": 0.67, "largest_harvesting_figure_GPa": 3.3, "e_C_per_m2": {"e15": -0.3, "e22": -0.46, "e31": -0.26, "e33": 0.54}, "d_pC_per_N": {"d15": -12.6, "d22": -10.9, "d31": -5.9, "d33": 12.1}, "elastic_constants_GPa": {"C11": 87.9, "C12": 53.5, "C13": 47.5, "C33": 91.5, "C44": 12.3, "C14": -6.8}}, "ground_state": {"method": "r²SCAN+rVV10", "program": "dft", "energy_above_hull_meV_per_atom": 25, "magnetic_order": "none"}, "notes_on_the_results": {"notes": ["The longitudinal e is largest in size along (x, y, z) = (0.00, 0.95, 0.33), at −0.63 C/m². Of that, +0.89 comes from the electrons with the atoms held, and −1.52 from the atoms' shifts, to which the vibration at 191 cm⁻¹ (87% S, by kinetic energy) gives −1.06.", "A plate's most nearly longitudinal thickness vibration has a coupling k² of up to 3.1%, with the plate's normal along (x, y, z) = (0.00, 0.94, 0.33). Along it, the static permittivity with the cell held is 15.2, and the stiffness against stretching is 93 GPa. A shear thickness vibration's k² is up to 9.2%, with the normal along a. Its motion is along (x, y, z) = (0.00, 0.82, −0.57), with an e of 0.55 C/m² in size and a stiffness at zero field of 22.0 GPa. The static permittivity along that normal is 15.4.", "In a film that its substrate holds in the plane, the transverse coefficient e₃₁,f, which is the charge on its faces for a stretch in the plane, is up to 0.67 C/m² in size, with the film's normal along (x, y, z) = (0.00, 0.94, 0.35). With that normal, e₃₁,f is +0.67 C/m² for a stretch along (x, y, z) = (1.00, 0.00, 0.00), against +0.60 for one across that. Of the +0.67, −0.91 comes from the electrons with the atoms held, and +1.58 from the atoms' shifts, to which the vibration at 191 cm⁻¹ (87% S, by kinetic energy) gives +1.27. The harvesting figure e₃₁,f²/ε is up to 3.3 GPa, with the normal along (x, y, z) = (0.00, 0.94, 0.35), where the film's relative permittivity is 15.6.", "In size, the largest longitudinal d is 14.2 pC/N, along (x, y, z) = (0.00, 0.95, 0.31). The largest voltage coefficient g of a plate with electrodes on its faces, which is d over the free crystal's permittivity, both along its normal, is 96.9 mV m/N, along c. The largest shear coefficient of any cut is 25.2 pC/N in size, with the field along a, and the shear in a plane that contains the field. The hydrostatic coefficient, which is the polarisation that an equal pressure on all sides gives, is 0.2 pC/N in size. For a field along the polar axis, in whichever sense gives the larger result, the least of the three principal strain coefficients is −5.9 pC/N.", "The remaining notes are on the crystal's structure and ground state.", "In r²SCAN+rVV10, a gap as narrow as this crystal's is often half the real one, or less."]}, "run_times": {"this_property": ["r²SCAN+rVV10 finite-difference Γ-point phonons with their ground state (4 atoms, 392 k-points): 17 s on 16 vCPUs (Intel Xeon).", "r²SCAN DFPT permittivity and Born charges with their ground state (4 atoms, 392 k-points, further k-points of its own for the field's response): 17 s on 16 vCPUs (Intel Xeon).", "r²SCAN+rVV10 single point with Berry-phase polarisation (4 atoms, 11×11×11 k-mesh): 20 s on 4 vCPUs (Intel Xeon).", "r²SCAN+rVV10 single point with Berry-phase polarisation, 4 runs (4 atoms, 11×11×11 k-mesh): 12 to 33 s each on 16 vCPUs (Intel Xeon), summing to 96 s.", "Together these used 36 vCPU-minutes."]}}